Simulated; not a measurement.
{"formula": "Ba2Mg15Ag2", "space_group": "R-3m", "property": "plasma frequency and Fermi velocity", "method": {"name": "r²SCAN", "program": "The DFT code and BoltzTraP2 26.3.1", "known_error": "In our tests on 28 metals, its plasma frequencies missed the measured ones by 13% in the median and were mostly too high, most of all in the magnets Fe and FeSn, at 1.7 and 2.6 times the measured."}, "notes": ["BoltzTraP2 interpolated the bands from 15950 irreducible k-points. The sums over the Fermi surface are at 300 K, without spin–orbit coupling. The plasma frequency is Drude's, unscreened. All electrons are taken to have one mean free path λ, which isn't calculated. Correlations that make electrons heavier are left out."], "values": {"plasma_frequency_eV": 3.63, "rms_fermi_velocity_1e5_m_per_s": 4.96, "resistivity_times_mean_free_path_1e-16_ohm_m2": 20.3, "lowest_plasma_frequency_eV": 3.1, "highest_plasma_frequency_eV": 4.5, "resistivity_times_mean_free_path_along_best_axis_1e-16_ohm_m2": 14.0, "resistivity_times_mean_free_path_along_worst_axis_1e-16_ohm_m2": 26.1}, "structure": {"cell": {"a": 10.488, "c": 15.335}, "sites": [["Ba", "6c", 0, 0, 0.3372], ["Mg", "9d", 0.5, 0, 0.5], ["Mg", "18f", 0.2857, 0, 0], ["Mg", "18h", 0.1632, 0.8368, 0.1793], ["Ag", "6c", 0, 0, 0.0966]], "relaxed_in": "r²SCAN", "starting_structure": "a calculated one from the Alexandria database"}, "ground_state": {"method": "r²SCAN", "program": "dft", "energy_above_hull_meV_per_atom": 63, "magnetic_order": "none"}, "notes_on_the_results": {"notes": ["The plasma frequency is 3.10 eV in the ab plane and 4.50 along c, with a root mean square of 3.63. On their own k-mesh, these sums have 0.52 states per eV and atom at the Fermi level.", "The resistivity times λ is 26.1 × 10⁻¹⁶ Ω m² in the ab plane and 14.0 along c, with a harmonic mean of 20.3."]}, "run_times": {"this_property": ["r²SCAN single point with band energies, 34 runs (19 atoms, 108 k-points): from 16 s (bands at 26 k-points) to 3.5 min (bands at 1,227 k-points) on 16 vCPUs, summing to 60 min.", "BoltzTraP2, band interpolation and Boltzmann transport, 6 runs (19 atoms): from 3 s (10 bands, 26 irreducible k-points) to 56 s (10 bands, 2,891 irreducible k-points) on 4 vCPUs (AMD EPYC), summing to 78 s.", "BoltzTraP2, band interpolation and Boltzmann transport, 2 runs (19 atoms, 10 bands): 3.5 min (7,391 irreducible k-points) and 21 min (15,950 irreducible k-points) on 32 vCPUs.", "Together these used 29 vCPU-hours."]}}